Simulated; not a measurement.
{"material": "amorphous Ti₀.₆Ca₀.₄O₁.₆ on 4H-SiC", "family": "amorphous insulators on GaN and silicon carbide", "design": {"channel": "4H-SiC", "host": "Ti", "guest": "Ca", "share": 0.4, "nitrogen": 0}, "what": "one periodic stack of amorphous Ti₀.₆Ca₀.₄O₁.₆ and 4H-SiC(0001), with two interfaces", "formula": "Ca15Ti23C120H24O73Si120", "method": "Quenched from the melt with the learned potential PET-MAD, and partly relaxed in r²SCAN with the channel's inner planes held. The barriers use this stack's line-up, HSE06 edges for the channel, and dielectric-dependent PBE0 edges for the vibrating glass. The channel is two mirrored halves, whose backs are capped with hydrogen and face each other across a gap.", "check_against_measurements": {"summary": "Barriers for holes were compared with 18 photoemission values from three groups, mostly of simple oxides on GaN. A change of insulator within one group's values was 0.63 eV off, against 1.03 eV for predicting no change, but among the metal oxides alone it was hardly better than predicting no change. Barriers for electrons failed the same check (1.6 eV off, no better than no change), and oxynitrides, the interface's own dipole and the other properties are unchecked.", "properties": {"barrier for holes": {"bar": "missed, with an error in a change of 0.63 eV, where 0.5 was allowed and predicting no change gives 1.03", "least_change_taken_as_resolved": "0.65 eV"}}, "failed": {"barrier for electrons": "an error in a change of 1.63 eV, against a bar of 0.50 and 1.60 for predicting no change"}}, "known_limit": "Against 12 measured cases on GaN and SiC, ten of this method's conduction edges were within about 0.8 eV, as often high as low. MgO's was about 3 eV too low, and that of an oxide of Al and Ti 1.5 eV too high. So a change in the barrier for electrons between insulators was no better than predicting none.", "caveats": ["By our own rule, a cell is partly crystallised if its cations' strongest Bragg peak is over half a perfect crystal's. Glassy ones have 0.15 to 0.4 of it, and some lie between.", "The hybrid's gaps of these glasses can miss those of real films by about 2 eV either way. Silica's is 9.9 eV against a measured 8.9 (Afanas'ev and Stesmans, 2000), and MgO's barriers on GaN are 2.3 eV for holes and 0.1 for electrons, against a measured 1.2 and 2.8 (Supardan and colleagues, 2019)."], "quench_ps": 14.1, "partly_crystallised": false, "strongest_bragg_peak_of_the_cations": 0.307, "barriers_ev": {"electrons": -0.411, "holes": 2.762}, "r2scan_gap_at_one_k_point_ev": 1.313, "largest_force_left_ev_angstrom": 0.153, "structure_from_learned_potential": {"lattice_angstrom": [[9.228, 5.328, 0.0], [-9.228, 5.328, 0.0], [0.0, 0.0, 45.449]], "sites_fractional": [["Si", 0.9999, 0.4992, 0.6039], ["Si", 0.1702, 0.8336, 0.6046], ["Si", 0.0016, 0.0048, 0.603], ["Si", 0.1649, 0.3352, 0.6024], ["Si", 0.3296, 0.6644, 0.6026], ["Si", 0.3327, 0.1725, 0.6025], ["Si", 0.5023, 0.5092, 0.6037], ["Si", 0.6709, 0.8385, 0.6012], ["Si", 0.4977, 1.0, 0.6037], ["Si", 0.6581, 0.3259, 0.6039], ["Si", 0.8297, 0.6611, 0.6052], ["Si", 0.8322, 0.1656, 0.6029], ["C", 0.1645, 0.6664, 0.589], ["C", 0.3329, 0.0031, 0.5895], ["C", 0.1661, 0.1693, 0.5888], ["C", 0.3323, 0.5003, 0.589], ["C", 0.4984, 0.8331, 0.5895], ["C", 0.4994, 0.3386, 0.5895], ["C", 0.6697, 0.6699, 0.5889], ["C", 0.8364, 0.0031, 0.588], ["C", 0.6647, 0.164, 0.5893], ["C", 0.8301, 0.4953, 0.5906], ["C", 0.9999, 0.8331, 0.5914], ["C", 0.9984, 0.3336, 0.5891], ["Si", 0.1659, 0.6666, 0.5478], ["Si", 0.3331, 0.0004, 0.548], ["Si", 0.1665, 0.1671, 0.5475], ["Si", 0.3332, 0.4999, 0.5476], ["Si", 0.4994, 0.8334, 0.5478], ["Si", 0.5001, 0.3346, 0.5479], ["Si", 0.6675, 0.6669, 0.5477], ["Si", 0.8341, 0.0006, 0.5472], ["Si", 0.6662, 0.1661, 0.5478], ["Si", 0.8326, 0.4991, 0.5485], ["Si", 0.9998, 0.833, 0.5487], ["Si", 0.9995, 0.3335, 0.5477], ["C", 0.1667, 0.5, 0.5338], ["C", 0.3333, 0.8333, 0.5338], ["C", 0.1667, 1.0, 0.5338], ["C", 0.3333, 0.3333, 0.5338], ["C", 0.5, 0.6667, 0.5338], ["C", 0.5, 0.1667, 0.5338], ["C", 0.6667, 0.5, 0.5338], ["C", 0.8333, 0.8333, 0.5338], ["C", 0.6667, 1.0, 0.5338], ["C", 0.8333, 0.3333, 0.5338], ["C", 0.0, 0.6667, 0.5338], ["C", 0.0, 0.1667, 0.5338], ["Si", 0.1667, 0.5, 0.4922], ["Si", 0.3333, 0.8333, 0.4922], ["Si", 0.1667, 1.0, 0.4922], ["Si", 0.3333, 0.3333, 0.4922], ["Si", 0.5, 0.6667, 0.4922], ["Si", 0.5, 0.1667, 0.4922], ["Si", 0.6667, 0.5, 0.4922], ["Si", 0.8333, 0.8333, 0.4922], ["Si", 0.6667, 1.0, 0.4922], ["Si", 0.8333, 0.3333, 0.4922], ["Si", 0.0, 0.6667, 0.4922], ["Si", 0.0, 0.1667, 0.4922], ["C", 0.1667, 0.6667, 0.4783], ["C", 0.3333, 0.0, 0.4783], ["C", 0.1667, 0.1667, 0.4783], ["C", 0.3333, 0.5, 0.4783], ["C", 0.5, 0.8333, 0.4783], ["C", 0.5, 0.3333, 0.4783], ["C", 0.6667, 0.6667, 0.4783], ["C", 0.8333, 0.0, 0.4783], ["C", 0.6667, 0.1667, 0.4783], ["C", 0.8333, 0.5, 0.4783], ["C", 0.0, 0.8333, 0.4783], ["C", 0.0, 0.3333, 0.4783], ["Si", 0.1667, 0.6667, 0.4368], ["Si", 0.3333, 0.0, 0.4368], ["Si", 0.1667, 0.1667, 0.4368], ["Si", 0.3333, 0.5, 0.4368], ["Si", 0.5, 0.8333, 0.4368], ["Si", 0.5, 0.3333, 0.4368], ["Si", 0.6667, 0.6667, 0.4368], ["Si", 0.8333, 0.0, 0.4368], ["Si", 0.6667, 0.1667, 0.4368], ["Si", 0.8333, 0.5, 0.4368], ["Si", 0.0, 0.8333, 0.4368], ["Si", 0.0, 0.3333, 0.4368], ["C", 1.0, 0.5, 0.423], ["C", 0.1667, 0.8333, 0.423], ["C", 0.0, 0.0, 0.423], ["C", 0.1667, 0.3333, 0.423], ["C", 0.3333, 0.6667, 0.423], ["C", 0.3333, 0.1667, 0.423], ["C", 0.5, 0.5, 0.423], ["C", 0.6667, 0.8333, 0.423], ["C", 0.5, 1.0, 0.423], ["C", 0.6667, 0.3333, 0.423], ["C", 0.8333, 0.6667, 0.423], ["C", 0.8333, 0.1667, 0.423], ["Si", 1.0, 0.5, 0.3814], ["Si", 0.1667, 0.8333, 0.3814], ["Si", 0.0, 0.0, 0.3814], ["Si", 0.1667, 0.3333, 0.3814], ["Si", 0.3333, 0.6667, 0.3814], ["Si", 0.3333, 0.1667, 0.3814], ["Si", 0.5, 0.5, 0.3814], ["Si", 0.6667, 0.8333, 0.3814], ["Si", 0.5, 1.0, 0.3814], ["Si", 0.6667, 0.3333, 0.3814], ["Si", 0.8333, 0.6667, 0.3814], ["Si", 0.8333, 0.1667, 0.3814], ["C", 0.1667, 0.6667, 0.3675], ["C", 0.3333, 0.0, 0.3675], ["C", 0.1667, 0.1667, 0.3675], ["C", 0.3333, 0.5, 0.3675], ["C", 0.5, 0.8333, 0.3675], ["C", 0.5, 0.3333, 0.3675], ["C", 0.6667, 0.6667, 0.3675], ["C", 0.8333, 0.0, 0.3675], ["C", 0.6667, 0.1667, 0.3675], ["C", 0.8333, 0.5, 0.3675], ["C", 0.0, 0.8333, 0.3675], ["C", 0.0, 0.3333, 0.3675], ["H", 0.1667, 0.6667, 0.344], ["H", 0.3333, 0.0, 0.344], ["H", 0.1667, 0.1667, 0.344], ["H", 0.3333, 0.5, 0.344], ["H", 0.5, 0.8333, 0.344], ["H", 0.5, 0.3333, 0.344], ["H", 0.6667, 0.6667, 0.344], ["H", 0.8333, 0.0, 0.344], ["H", 0.6667, 0.1667, 0.344], ["H", 0.8333, 0.5, 0.344], ["H", 0.0, 0.8333, 0.344], ["H", 0.0, 0.3333, 0.344], ["Si", 0.006, 0.508, 0.9984], ["Si", 0.1655, 0.8345, 0.9995], ["Si", 0.0, 0.0034, 0.9999], ["Si", 0.1671, 0.337, 0.9975], ["Si", 0.3366, 0.668, 0.9983], ["Si", 0.3364, 0.1668, 0.001], ["Si", 0.4958, 0.4936, 0.9993], ["Si", 0.6686, 0.8313, 0.9999], ["Si", 0.504, 0.0008, 0.9999], ["Si", 0.6698, 0.3355, 0.0014], ["Si", 0.8308, 0.6659, 0.0001], ["Si", 0.8374, 0.173, 0.9999], ["C", 0.1714, 0.6718, 0.0133], ["C", 0.335, 0.9991, 0.0131], ["C", 0.169, 0.1694, 0.0125], ["C", 0.3328, 0.5003, 0.0132], ["C", 0.5027, 0.8348, 0.0132], ["C", 0.5012, 0.332, 0.0146], ["C", 0.664, 0.6631, 0.0137], ["C", 0.834, 0.0024, 0.0135], ["C", 0.6681, 0.1675, 0.0141], ["C", 0.8359, 0.5022, 0.0134], ["C", 0.9994, 0.8349, 0.0135], ["C", 0.0032, 0.3383, 0.0133], ["Si", 0.1676, 0.6674, 0.0549], ["Si", 0.3336, 0.9994, 0.0553], ["Si", 0.167, 0.1676, 0.0549], ["Si", 0.3328, 0.5001, 0.0547], ["Si", 0.5002, 0.8335, 0.055], ["Si", 0.5001, 0.3333, 0.0558], ["Si", 0.6659, 0.6658, 0.0552], ["Si", 0.8335, 0.0004, 0.0552], ["Si", 0.6669, 0.1665, 0.0556], ["Si", 0.834, 0.5005, 0.0552], ["Si", 0.9998, 0.8334, 0.0552], ["Si", 0.0011, 0.3347, 0.0548], ["C", 0.1667, 0.5, 0.0691], ["C", 0.3333, 0.8333, 0.0691], ["C", 0.1667, 1.0, 0.0691], ["C", 0.3333, 0.3333, 0.0691], ["C", 0.5, 0.6667, 0.0691], ["C", 0.5, 0.1667, 0.0691], ["C", 0.6667, 0.5, 0.0691], ["C", 0.8333, 0.8333, 0.0691], ["C", 0.6667, 1.0, 0.0691], ["C", 0.8333, 0.3333, 0.0691], ["C", 0.0, 0.6667, 0.0691], ["C", 0.0, 0.1667, 0.0691], ["Si", 0.1667, 0.5, 0.1108], ["Si", 0.3333, 0.8333, 0.1108], ["Si", 0.1667, 1.0, 0.1108], ["Si", 0.3333, 0.3333, 0.1108], ["Si", 0.5, 0.6667, 0.1108], ["Si", 0.5, 0.1667, 0.1108], ["Si", 0.6667, 0.5, 0.1108], ["Si", 0.8333, 0.8333, 0.1108], ["Si", 0.6667, 1.0, 0.1108], ["Si", 0.8333, 0.3333, 0.1108], ["Si", 0.0, 0.6667, 0.1108], ["Si", 0.0, 0.1667, 0.1108], ["C", 0.1667, 0.6667, 0.1247], ["C", 0.3333, 0.0, 0.1247], ["C", 0.1667, 0.1667, 0.1247], ["C", 0.3333, 0.5, 0.1247], ["C", 0.5, 0.8333, 0.1247], ["C", 0.5, 0.3333, 0.1247], ["C", 0.6667, 0.6667, 0.1247], ["C", 0.8333, 0.0, 0.1247], ["C", 0.6667, 0.1667, 0.1247], ["C", 0.8333, 0.5, 0.1247], ["C", 0.0, 0.8333, 0.1247], ["C", 0.0, 0.3333, 0.1247], ["Si", 0.1667, 0.6667, 0.1662], ["Si", 0.3333, 0.0, 0.1662], ["Si", 0.1667, 0.1667, 0.1662], ["Si", 0.3333, 0.5, 0.1662], ["Si", 0.5, 0.8333, 0.1662], ["Si", 0.5, 0.3333, 0.1662], ["Si", 0.6667, 0.6667, 0.1662], ["Si", 0.8333, 0.0, 0.1662], ["Si", 0.6667, 0.1667, 0.1662], ["Si", 0.8333, 0.5, 0.1662], ["Si", 0.0, 0.8333, 0.1662], ["Si", 0.0, 0.3333, 0.1662], ["C", 1.0, 0.5, 0.1799], ["C", 0.1667, 0.8333, 0.1799], ["C", 0.0, 0.0, 0.1799], ["C", 0.1667, 0.3333, 0.1799], ["C", 0.3333, 0.6667, 0.1799], ["C", 0.3333, 0.1667, 0.1799], ["C", 0.5, 0.5, 0.1799], ["C", 0.6667, 0.8333, 0.1799], ["C", 0.5, 1.0, 0.1799], ["C", 0.6667, 0.3333, 0.1799], ["C", 0.8333, 0.6667, 0.1799], ["C", 0.8333, 0.1667, 0.1799], ["Si", 1.0, 0.5, 0.2216], ["Si", 0.1667, 0.8333, 0.2216], ["Si", 0.0, 0.0, 0.2216], ["Si", 0.1667, 0.3333, 0.2216], ["Si", 0.3333, 0.6667, 0.2216], ["Si", 0.3333, 0.1667, 0.2216], ["Si", 0.5, 0.5, 0.2216], ["Si", 0.6667, 0.8333, 0.2216], ["Si", 0.5, 1.0, 0.2216], ["Si", 0.6667, 0.3333, 0.2216], ["Si", 0.8333, 0.6667, 0.2216], ["Si", 0.8333, 0.1667, 0.2216], ["C", 0.1667, 0.6667, 0.2355], ["C", 0.3333, 0.0, 0.2355], ["C", 0.1667, 0.1667, 0.2355], ["C", 0.3333, 0.5, 0.2355], ["C", 0.5, 0.8333, 0.2355], ["C", 0.5, 0.3333, 0.2355], ["C", 0.6667, 0.6667, 0.2355], ["C", 0.8333, 0.0, 0.2355], ["C", 0.6667, 0.1667, 0.2355], ["C", 0.8333, 0.5, 0.2355], ["C", 0.0, 0.8333, 0.2355], ["C", 0.0, 0.3333, 0.2355], ["H", 0.1667, 0.6667, 0.259], ["H", 0.3333, 0.0, 0.259], ["H", 0.1667, 0.1667, 0.259], ["H", 0.3333, 0.5, 0.259], ["H", 0.5, 0.8333, 0.259], ["H", 0.5, 0.3333, 0.259], ["H", 0.6667, 0.6667, 0.259], ["H", 0.8333, 0.0, 0.259], ["H", 0.6667, 0.1667, 0.259], ["H", 0.8333, 0.5, 0.259], ["H", 0.0, 0.8333, 0.259], ["H", 0.0, 0.3333, 0.259], ["O", 0.7883, 0.4647, 0.8706], ["O", 0.9636, 0.8353, 0.9085], ["Ti", 0.8054, 0.5836, 0.835], ["O", 0.5535, 0.5826, 0.6986], ["Ti", 0.9827, 0.8352, 0.9462], ["O", 0.4807, 0.4681, 0.9641], ["Ca", 0.6518, 0.8668, 0.7271], ["Ti", 0.6266, 0.5523, 0.7307], ["Ti", 0.4747, 0.9271, 0.807], ["O", 0.8237, 0.6448, 0.6409], ["O", 0.0616, 0.5482, 0.9008], ["Ca", 0.7919, 0.431, 0.673], ["O", 0.5648, 0.2531, 0.6938], ["O", 0.6875, 0.857, 0.637], ["O", 0.741, 0.7216, 0.7524], ["Ti", 0.5916, 0.7013, 0.6663], ["Ti", 0.0469, 0.1173, 0.7607], ["O", 0.7209, 0.4351, 0.8071], ["O", 0.5663, 0.0475, 0.8434], ["Ti", 0.2031, 0.9984, 0.7247], ["O", 0.3484, 0.6744, 0.9626], ["Ti", 0.3324, 0.0902, 0.8735], ["O", 0.777, 0.8391, 0.685], ["O", 0.9147, 0.2678, 0.8833], ["O", 0.9966, 0.9989, 0.9632], ["O", 0.5303, 0.129, 0.7933], ["Ca", 0.2262, 0.7258, 0.9303], ["O", 0.3235, 0.9733, 0.746], ["O", 0.5753, 0.8846, 0.7832], ["O", 0.9745, 0.3748, 0.693], ["Ca", 0.5171, 0.6445, 0.9359], ["O", 0.1731, 0.5, 0.8514], ["O", 0.6285, 0.5573, 0.8505], ["O", 0.5135, 0.0162, 0.962], ["Ti", 0.3439, 0.8114, 0.667], ["O", 0.4986, 0.7903, 0.6824], ["O", 0.5146, 0.2364, 0.9081], ["O", 0.6281, 0.295, 0.639], ["O", 0.1604, 0.3365, 0.6388], ["Ca", 0.9935, 0.8309, 0.6653], ["O", 0.0068, 0.4919, 0.6402], ["O", 0.0324, 0.9268, 0.7529], ["O", 0.6694, 0.8238, 0.9642], ["O", 0.0841, 0.3072, 0.7448], ["O", 0.2423, 0.38, 0.6905], ["Ca", 0.7055, 0.0013, 0.9377], ["Ca", 0.4121, 0.5682, 0.8614], ["O", 0.2278, 0.1761, 0.7422], ["Ca", 0.7918, 0.8954, 0.7976], ["O", 0.7919, 0.5548, 0.7183], ["Ca", 0.2349, 0.6989, 0.7476], ["Ti", 0.5153, 0.1811, 0.946], ["O", 0.1637, 0.5369, 0.7906], ["O", 0.0062, 0.5934, 0.8335], ["O", 0.3722, 0.9625, 0.6895], ["Ti", 0.1971, 0.638, 0.8219], ["Ti", 0.8265, 0.0242, 0.6675], ["O", 0.8319, 0.1525, 0.6386], ["Ti", 0.2904, 0.3915, 0.7311], ["Ca", 0.5394, 0.2046, 0.7434], ["O", 0.8376, 0.1824, 0.9641], ["Ti", 0.4495, 0.1382, 0.6668], ["O", 0.0196, 0.5283, 0.9634], ["Ca", 0.1193, 0.9025, 0.7991], ["Ca", 0.9186, 0.4212, 0.7843], ["O", 0.7935, 0.2798, 0.7444], ["Ti", 0.991, 0.4599, 0.8683], ["Ti", 0.1307, 0.4776, 0.6695], ["O", 0.2814, 0.8198, 0.7978], ["O", 0.1533, 0.8417, 0.9626], ["O", 0.1614, 0.3324, 0.9616], ["O", 0.0375, 0.079, 0.7984], ["O", 0.4817, 0.9948, 0.6398], ["O", 0.6549, 0.007, 0.891], ["O", 0.5126, 0.5471, 0.6388], ["O", 0.2171, 0.9898, 0.8445], ["O", 0.4769, 0.3898, 0.7447], ["Ti", 0.1738, 0.2038, 0.6676], ["O", 0.2578, 0.1129, 0.6881], ["O", 0.005, 0.1231, 0.6885], ["Ti", 0.591, 0.4113, 0.8796], ["O", 0.3461, 0.9333, 0.8927], ["O", 0.4315, 0.7271, 0.8977], ["O", 0.4935, 0.2602, 0.8517], ["O", 0.1835, 0.83, 0.6405], ["Ti", 0.4696, 0.8835, 0.8763], ["Ti", 0.6242, 0.2446, 0.8235], ["O", 0.6619, 0.3263, 0.9646], ["O", 0.8894, 0.7712, 0.8244], ["O", 0.2048, 0.6486, 0.6894], ["O", 0.8569, 0.0513, 0.7492], ["O", 0.01, 0.0243, 0.6394], ["O", 0.0035, 0.6579, 0.7652], ["O", 0.4778, 0.4688, 0.8989], ["O", 0.8337, 0.6754, 0.9637], ["O", 0.2149, 0.1365, 0.8913], ["O", 0.3543, 0.5698, 0.7407], ["Ca", 0.0032, 0.958, 0.8655], ["O", 0.4112, 0.7696, 0.839], ["Ti", 0.928, 0.7265, 0.7399], ["Ti", 0.7755, 0.1207, 0.8588], ["Ti", 0.8927, 0.2224, 0.7231], ["O", 0.7474, 0.0779, 0.6975], ["O", 0.3167, 0.6569, 0.6383], ["O", 0.3534, 0.164, 0.9639], ["O", 0.8276, 0.0015, 0.8455], ["Ca", 0.9934, 0.3579, 0.935], ["Ca", 0.3037, 0.2939, 0.9314], ["O", 0.8079, 0.2626, 0.8284], ["O", 0.3282, 0.1847, 0.6387], ["O", 0.0664, 0.8072, 0.7101]]}, "structure_after_r2scan": {"lattice_angstrom": [[9.228, 5.328, 0.0], [-9.228, 5.328, 0.0], [0.0, 0.0, 45.449]], "sites_fractional": [["Si", 0.9992, 0.4972, 0.604], ["Si", 0.17, 0.8313, 0.6046], ["Si", 0.0006, 0.0028, 0.6028], ["Si", 0.1645, 0.3335, 0.6022], ["Si", 0.3287, 0.6623, 0.6023], ["Si", 0.3323, 0.1705, 0.6023], ["Si", 0.5012, 0.5068, 0.6034], ["Si", 0.67, 0.8363, 0.601], ["Si", 0.4972, 0.998, 0.6037], ["Si", 0.6566, 0.3235, 0.6039], ["Si", 0.8281, 0.6589, 0.6053], ["Si", 0.8314, 0.1638, 0.6028], ["C", 0.1637, 0.6644, 0.5891], ["C", 0.3326, 0.0014, 0.5897], ["C", 0.1656, 0.1676, 0.5888], ["C", 0.3317, 0.4985, 0.589], ["C", 0.4979, 0.8315, 0.5897], ["C", 0.4988, 0.337, 0.5895], ["C", 0.6687, 0.6681, 0.5889], ["C", 0.8354, 0.0014, 0.5881], ["C", 0.6641, 0.1625, 0.5894], ["C", 0.8294, 0.4936, 0.591], ["C", 0.9992, 0.8312, 0.5918], ["C", 0.9979, 0.332, 0.5893], ["Si", 0.1657, 0.6661, 0.5477], ["Si", 0.3331, 0.0001, 0.548], ["Si", 0.1664, 0.1668, 0.5474], ["Si", 0.3331, 0.4995, 0.5475], ["Si", 0.4993, 0.8331, 0.5478], ["Si", 0.5, 0.3344, 0.5478], ["Si", 0.6674, 0.6666, 0.5476], ["Si", 0.834, 0.0004, 0.5471], ["Si", 0.6661, 0.1657, 0.5478], ["Si", 0.8325, 0.4985, 0.5485], ["Si", 0.9997, 0.8326, 0.5487], ["Si", 0.9994, 0.3332, 0.5477], ["C", 0.1667, 0.5, 0.5338], ["C", 0.3333, 0.8333, 0.5338], ["C", 0.1667, 1.0, 0.5338], ["C", 0.3333, 0.3333, 0.5338], ["C", 0.5, 0.6667, 0.5338], ["C", 0.5, 0.1667, 0.5338], ["C", 0.6667, 0.5, 0.5338], ["C", 0.8333, 0.8333, 0.5338], ["C", 0.6667, 1.0, 0.5338], ["C", 0.8333, 0.3333, 0.5338], ["C", 0.0, 0.6667, 0.5338], ["C", 0.0, 0.1667, 0.5338], ["Si", 0.1667, 0.5, 0.4922], ["Si", 0.3333, 0.8333, 0.4922], ["Si", 0.1667, 1.0, 0.4922], ["Si", 0.3333, 0.3333, 0.4922], ["Si", 0.5, 0.6667, 0.4922], ["Si", 0.5, 0.1667, 0.4922], ["Si", 0.6667, 0.5, 0.4922], ["Si", 0.8333, 0.8333, 0.4922], ["Si", 0.6667, 1.0, 0.4922], ["Si", 0.8333, 0.3333, 0.4922], ["Si", 0.0, 0.6667, 0.4922], ["Si", 0.0, 0.1667, 0.4922], ["C", 0.1667, 0.6667, 0.4783], ["C", 0.3333, 0.0, 0.4783], ["C", 0.1667, 0.1667, 0.4783], ["C", 0.3333, 0.5, 0.4783], ["C", 0.5, 0.8333, 0.4783], ["C", 0.5, 0.3333, 0.4783], ["C", 0.6667, 0.6667, 0.4783], ["C", 0.8333, 0.0, 0.4783], ["C", 0.6667, 0.1667, 0.4783], ["C", 0.8333, 0.5, 0.4783], ["C", 0.0, 0.8333, 0.4783], ["C", 0.0, 0.3333, 0.4783], ["Si", 0.1667, 0.6667, 0.4368], ["Si", 0.3333, 0.0, 0.4368], ["Si", 0.1667, 0.1667, 0.4368], ["Si", 0.3333, 0.5, 0.4368], ["Si", 0.5, 0.8333, 0.4368], ["Si", 0.5, 0.3333, 0.4368], ["Si", 0.6667, 0.6667, 0.4368], ["Si", 0.8333, 0.0, 0.4368], ["Si", 0.6667, 0.1667, 0.4368], ["Si", 0.8333, 0.5, 0.4368], ["Si", 0.0, 0.8333, 0.4368], ["Si", 0.0, 0.3333, 0.4368], ["C", 1.0, 0.5, 0.423], ["C", 0.1667, 0.8333, 0.423], ["C", 0.0, 0.0, 0.423], ["C", 0.1667, 0.3333, 0.423], ["C", 0.3333, 0.6667, 0.423], ["C", 0.3333, 0.1667, 0.423], ["C", 0.5, 0.5, 0.423], ["C", 0.6667, 0.8333, 0.423], ["C", 0.5, 1.0, 0.423], ["C", 0.6667, 0.3333, 0.423], ["C", 0.8333, 0.6667, 0.423], ["C", 0.8333, 0.1667, 0.423], ["Si", 1.0, 0.5, 0.3814], ["Si", 0.1667, 0.8333, 0.3814], ["Si", 0.0, 0.0, 0.3814], ["Si", 0.1667, 0.3333, 0.3814], ["Si", 0.3333, 0.6667, 0.3814], ["Si", 0.3333, 0.1667, 0.3814], ["Si", 0.5, 0.5, 0.3814], ["Si", 0.6667, 0.8333, 0.3814], ["Si", 0.5, 1.0, 0.3814], ["Si", 0.6667, 0.3333, 0.3814], ["Si", 0.8333, 0.6667, 0.3814], ["Si", 0.8333, 0.1667, 0.3814], ["C", 0.1667, 0.6667, 0.3675], ["C", 0.3333, 0.0, 0.3675], ["C", 0.1667, 0.1667, 0.3675], ["C", 0.3333, 0.5, 0.3675], ["C", 0.5, 0.8333, 0.3675], ["C", 0.5, 0.3333, 0.3675], ["C", 0.6667, 0.6667, 0.3675], ["C", 0.8333, 0.0, 0.3675], ["C", 0.6667, 0.1667, 0.3675], ["C", 0.8333, 0.5, 0.3675], ["C", 0.0, 0.8333, 0.3675], ["C", 0.0, 0.3333, 0.3675], ["H", 0.1667, 0.6667, 0.344], ["H", 0.3333, 0.0, 0.344], ["H", 0.1667, 0.1667, 0.344], ["H", 0.3333, 0.5, 0.344], ["H", 0.5, 0.8333, 0.344], ["H", 0.5, 0.3333, 0.344], ["H", 0.6667, 0.6667, 0.344], ["H", 0.8333, 0.0, 0.344], ["H", 0.6667, 0.1667, 0.344], ["H", 0.8333, 0.5, 0.344], ["H", 0.0, 0.8333, 0.344], ["H", 0.0, 0.3333, 0.344], ["Si", 0.0051, 0.5062, 0.9986], ["Si", 0.165, 0.8331, 0.9996], ["Si", 0.9996, 0.0021, 1.0], ["Si", 0.1665, 0.3355, 0.9978], ["Si", 0.3366, 0.667, 0.9985], ["Si", 0.3359, 0.166, 0.0013], ["Si", 0.495, 0.4927, 0.9995], ["Si", 0.668, 0.8311, 0.9999], ["Si", 0.5032, 0.0, 0.0005], ["Si", 0.6688, 0.3343, 0.0018], ["Si", 0.8301, 0.6652, 0.0001], ["Si", 0.8358, 0.1708, 0.0001], ["C", 0.1707, 0.6704, 0.0132], ["C", 0.334, 0.9982, 0.0132], ["C", 0.1686, 0.1682, 0.0126], ["C", 0.3322, 0.4994, 0.0133], ["C", 0.5023, 0.8341, 0.0133], ["C", 0.5008, 0.3314, 0.0147], ["C", 0.6635, 0.6627, 0.0135], ["C", 0.8339, 0.0014, 0.0135], ["C", 0.6676, 0.1668, 0.0143], ["C", 0.8354, 0.5015, 0.0133], ["C", 0.9991, 0.8339, 0.0136], ["C", 0.0021, 0.3367, 0.0132], ["Si", 0.1675, 0.6672, 0.0549], ["Si", 0.3333, 0.9991, 0.0554], ["Si", 0.167, 0.1673, 0.055], ["Si", 0.3326, 0.4998, 0.0548], ["Si", 0.5002, 0.8334, 0.0551], ["Si", 0.5, 0.3332, 0.0558], ["Si", 0.6657, 0.6656, 0.0551], ["Si", 0.8334, 0.0002, 0.0552], ["Si", 0.6668, 0.1664, 0.0557], ["Si", 0.8339, 0.5003, 0.0552], ["Si", 0.9996, 0.8332, 0.0553], ["Si", 0.0009, 0.3344, 0.0548], ["C", 0.1667, 0.5, 0.0691], ["C", 0.3333, 0.8333, 0.0691], ["C", 0.1667, 1.0, 0.0691], ["C", 0.3333, 0.3333, 0.0691], ["C", 0.5, 0.6667, 0.0691], ["C", 0.5, 0.1667, 0.0691], ["C", 0.6667, 0.5, 0.0691], ["C", 0.8333, 0.8333, 0.0691], ["C", 0.6667, 1.0, 0.0691], ["C", 0.8333, 0.3333, 0.0691], ["C", 0.0, 0.6667, 0.0691], ["C", 0.0, 0.1667, 0.0691], ["Si", 0.1667, 0.5, 0.1108], ["Si", 0.3333, 0.8333, 0.1108], ["Si", 0.1667, 1.0, 0.1108], ["Si", 0.3333, 0.3333, 0.1108], ["Si", 0.5, 0.6667, 0.1108], ["Si", 0.5, 0.1667, 0.1108], ["Si", 0.6667, 0.5, 0.1108], ["Si", 0.8333, 0.8333, 0.1108], ["Si", 0.6667, 1.0, 0.1108], ["Si", 0.8333, 0.3333, 0.1108], ["Si", 0.0, 0.6667, 0.1108], ["Si", 0.0, 0.1667, 0.1108], ["C", 0.1667, 0.6667, 0.1247], ["C", 0.3333, 0.0, 0.1247], ["C", 0.1667, 0.1667, 0.1247], ["C", 0.3333, 0.5, 0.1247], ["C", 0.5, 0.8333, 0.1247], ["C", 0.5, 0.3333, 0.1247], ["C", 0.6667, 0.6667, 0.1247], ["C", 0.8333, 0.0, 0.1247], ["C", 0.6667, 0.1667, 0.1247], ["C", 0.8333, 0.5, 0.1247], ["C", 0.0, 0.8333, 0.1247], ["C", 0.0, 0.3333, 0.1247], ["Si", 0.1667, 0.6667, 0.1662], ["Si", 0.3333, 0.0, 0.1662], ["Si", 0.1667, 0.1667, 0.1662], ["Si", 0.3333, 0.5, 0.1662], ["Si", 0.5, 0.8333, 0.1662], ["Si", 0.5, 0.3333, 0.1662], ["Si", 0.6667, 0.6667, 0.1662], ["Si", 0.8333, 0.0, 0.1662], ["Si", 0.6667, 0.1667, 0.1662], ["Si", 0.8333, 0.5, 0.1662], ["Si", 0.0, 0.8333, 0.1662], ["Si", 0.0, 0.3333, 0.1662], ["C", 1.0, 0.5, 0.1799], ["C", 0.1667, 0.8333, 0.1799], ["C", 0.0, 0.0, 0.1799], ["C", 0.1667, 0.3333, 0.1799], ["C", 0.3333, 0.6667, 0.1799], ["C", 0.3333, 0.1667, 0.1799], ["C", 0.5, 0.5, 0.1799], ["C", 0.6667, 0.8333, 0.1799], ["C", 0.5, 1.0, 0.1799], ["C", 0.6667, 0.3333, 0.1799], ["C", 0.8333, 0.6667, 0.1799], ["C", 0.8333, 0.1667, 0.1799], ["Si", 1.0, 0.5, 0.2216], ["Si", 0.1667, 0.8333, 0.2216], ["Si", 0.0, 0.0, 0.2216], ["Si", 0.1667, 0.3333, 0.2216], ["Si", 0.3333, 0.6667, 0.2216], ["Si", 0.3333, 0.1667, 0.2216], ["Si", 0.5, 0.5, 0.2216], ["Si", 0.6667, 0.8333, 0.2216], ["Si", 0.5, 1.0, 0.2216], ["Si", 0.6667, 0.3333, 0.2216], ["Si", 0.8333, 0.6667, 0.2216], ["Si", 0.8333, 0.1667, 0.2216], ["C", 0.1667, 0.6667, 0.2355], ["C", 0.3333, 0.0, 0.2355], ["C", 0.1667, 0.1667, 0.2355], ["C", 0.3333, 0.5, 0.2355], ["C", 0.5, 0.8333, 0.2355], ["C", 0.5, 0.3333, 0.2355], ["C", 0.6667, 0.6667, 0.2355], ["C", 0.8333, 0.0, 0.2355], ["C", 0.6667, 0.1667, 0.2355], ["C", 0.8333, 0.5, 0.2355], ["C", 0.0, 0.8333, 0.2355], ["C", 0.0, 0.3333, 0.2355], ["H", 0.1667, 0.6667, 0.259], ["H", 0.3333, 0.0, 0.259], ["H", 0.1667, 0.1667, 0.259], ["H", 0.3333, 0.5, 0.259], ["H", 0.5, 0.8333, 0.259], ["H", 0.5, 0.3333, 0.259], ["H", 0.6667, 0.6667, 0.259], ["H", 0.8333, 0.0, 0.259], ["H", 0.6667, 0.1667, 0.259], ["H", 0.8333, 0.5, 0.259], ["H", 0.0, 0.8333, 0.259], ["H", 0.0, 0.3333, 0.259], ["O", 0.7905, 0.4589, 0.8709], ["O", 0.9643, 0.8328, 0.9085], ["Ti", 0.8026, 0.5695, 0.8348], ["O", 0.5663, 0.5889, 0.7001], ["Ti", 0.9829, 0.8336, 0.9464], ["O", 0.4784, 0.4662, 0.9643], ["Ca", 0.6611, 0.8528, 0.7253], ["Ti", 0.6328, 0.5403, 0.7307], ["Ti", 0.4727, 0.91, 0.8076], ["O", 0.8193, 0.643, 0.6411], ["O", 0.0579, 0.5338, 0.9], ["Ca", 0.792, 0.4187, 0.6723], ["O", 0.5611, 0.2411, 0.6938], ["O", 0.6894, 0.8538, 0.637], ["O", 0.7497, 0.7076, 0.7526], ["Ti", 0.5977, 0.6954, 0.6654], ["Ti", 0.0569, 0.1003, 0.7594], ["O", 0.7179, 0.4191, 0.807], ["O", 0.5613, 0.0304, 0.8442], ["Ti", 0.2131, 0.9786, 0.7228], ["O", 0.3493, 0.6727, 0.9628], ["Ti", 0.3377, 0.0761, 0.8736], ["O", 0.7853, 0.8365, 0.6843], ["O", 0.9023, 0.249, 0.8845], ["O", 0.9974, 0.9972, 0.9633], ["O", 0.5272, 0.1102, 0.7935], ["Ca", 0.2168, 0.7114, 0.9313], ["O", 0.3279, 0.9513, 0.7461], ["O", 0.579, 0.87, 0.7854], ["O", 0.9795, 0.3661, 0.6934], ["Ca", 0.5182, 0.6423, 0.9363], ["O", 0.1662, 0.4766, 0.8515], ["O", 0.6259, 0.542, 0.8499], ["O", 0.5128, 0.0153, 0.9626], ["Ti", 0.3446, 0.8029, 0.6669], ["O", 0.5029, 0.7847, 0.6817], ["O", 0.5259, 0.2276, 0.9077], ["O", 0.6244, 0.2902, 0.639], ["O", 0.1599, 0.334, 0.639], ["Ca", 0.9964, 0.8269, 0.6645], ["O", 0.0059, 0.4885, 0.6407], ["O", 0.0405, 0.9092, 0.7518], ["O", 0.6689, 0.8256, 0.9641], ["O", 0.0926, 0.2892, 0.7441], ["O", 0.2493, 0.3704, 0.6904], ["Ca", 0.7005, 0.9998, 0.9373], ["Ca", 0.4057, 0.546, 0.861], ["O", 0.2382, 0.1572, 0.7414], ["Ca", 0.8002, 0.8865, 0.7965], ["O", 0.7942, 0.538, 0.7178], ["Ca", 0.237, 0.6786, 0.7472], ["Ti", 0.5151, 0.1779, 0.9463], ["O", 0.1611, 0.5147, 0.7907], ["O", 0.0034, 0.5728, 0.8328], ["O", 0.366, 0.9534, 0.6899], ["Ti", 0.1929, 0.6162, 0.8217], ["Ti", 0.8303, 0.0202, 0.6663], ["O", 0.8309, 0.1509, 0.6388], ["Ti", 0.2962, 0.3755, 0.7306], ["Ca", 0.543, 0.1875, 0.7427], ["O", 0.8334, 0.1772, 0.9643], ["Ti", 0.4478, 0.131, 0.6658], ["O", 0.019, 0.5246, 0.9633], ["Ca", 0.1239, 0.8866, 0.7982], ["Ca", 0.9167, 0.4052, 0.7845], ["O", 0.7977, 0.2612, 0.7452], ["Ti", 0.9857, 0.4408, 0.868], ["Ti", 0.1313, 0.4703, 0.6688], ["O", 0.2798, 0.798, 0.798], ["O", 0.1525, 0.8384, 0.9627], ["O", 0.16, 0.3299, 0.9618], ["O", 0.0486, 0.0632, 0.7972], ["O", 0.4809, 0.9904, 0.6402], ["O", 0.6532, 0.9691, 0.8897], ["O", 0.5104, 0.5413, 0.6389], ["O", 0.2217, 0.9741, 0.8446], ["O", 0.483, 0.3766, 0.7445], ["Ti", 0.1738, 0.1966, 0.6668], ["O", 0.2495, 0.0966, 0.687], ["O", 0.0059, 0.1212, 0.6886], ["Ti", 0.5929, 0.4001, 0.8799], ["O", 0.3511, 0.9225, 0.8939], ["O", 0.4129, 0.6997, 0.8978], ["O", 0.4943, 0.248, 0.8517], ["O", 0.1839, 0.8257, 0.6405], ["Ti", 0.4631, 0.8591, 0.8765], ["Ti", 0.6205, 0.2287, 0.8233], ["O", 0.6596, 0.3231, 0.9649], ["O", 0.8931, 0.758, 0.8246], ["O", 0.2116, 0.64, 0.69], ["O", 0.8647, 0.0342, 0.7487], ["O", 0.0084, 0.0221, 0.6396], ["O", 0.0071, 0.64, 0.7645], ["O", 0.4798, 0.4572, 0.8991], ["O", 0.8331, 0.6745, 0.9638], ["O", 0.2242, 0.1267, 0.8915], ["O", 0.3569, 0.5514, 0.7419], ["Ca", 0.0096, 0.9488, 0.8647], ["O", 0.4068, 0.7494, 0.8395], ["Ti", 0.9336, 0.7101, 0.7388], ["Ti", 0.7714, 0.1013, 0.8588], ["Ti", 0.8982, 0.2073, 0.7226], ["O", 0.7497, 0.0684, 0.6979], ["O", 0.3144, 0.6523, 0.6382], ["O", 0.3534, 0.162, 0.9641], ["O", 0.8381, 0.9975, 0.8439], ["Ca", 0.9894, 0.3506, 0.9358], ["Ca", 0.3011, 0.2901, 0.9322], ["O", 0.8033, 0.2477, 0.8294], ["O", 0.327, 0.1812, 0.6386], ["O", 0.0688, 0.7896, 0.7087]]}, "definitions": "The barrier for holes is the channel's valence edge less the insulator's, and that for electrons is the insulator's conduction edge less the channel's. By our own rule, the glass's valence edge passes over one filled level for every 20 anions, which in oxides usually puts it 0.2 to 0.7 eV under the highest, and with nitrogen can put it further. Its conduction edge passes over up to as many empty levels that are spread over fewer than ten atoms.", "run_times": ["r²SCAN and HSE06 on the channel's crystal (8 atoms): 8 s on 16 vCPUs (Intel Xeon).", "melt, quench and vibrations of the glass with PET-MAD, 6 runs (104 atoms): 1,650 to 1,858 s each on 4 vCPUs (AMD EPYC).", "r²SCAN relaxation of the glass in the DFT code, 6 runs (104 atoms): 216 to 1,390 s each on 16 vCPUs (AMD EPYC, Intel Xeon).", "levels of the glass in the DFT code, once with HSE06 and twice with dielectric-dependent PBE0, 6 runs (104 atoms): 281 to 527 s each on 16 vCPUs (AMD EPYC, Intel Xeon).", "melt and quench of the insulator on the channel with PET-MAD, 10 runs (279 atoms): 1,044 to 2,653 s each on 16 vCPUs (AMD EPYC, Intel Xeon).", "r²SCAN relaxation of the stack in the DFT code, 10 runs (375 atoms): 287 to 959 s each on 16 vCPUs (Intel Xeon)."]}